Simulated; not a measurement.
{"formula": "Ba3MgNb2O9", "space_group": "P-3m1", "property": "band gap", "method": {"name": "HSE06, without phonons or spin–orbit coupling, but for the values that name the coupling", "program": "dft", "known_error": "In our tests on 35 oxides of early transition metals to which it gave over 4 eV, HSE06's gap was always wider than the measured one, mostly an edge of absorption, by 1.0 eV on average."}, "notes": ["HSE06's band edges were sought on its k-mesh, at points where the ground state's bands lie at or near their edges, and where its own levels pointed to a narrower gap. So a place that symmetry doesn't fix is usually taken from those bands, and is only rough.", "Coordinates of k are in the reciprocal axes of the conventional cell."], "structure": {"cell": {"a": 5.785, "c": 7.1}, "sites": [["Ba", "1a", 0, 0, 0], ["Ba", "2d", "1/3", "2/3", 0.3331], ["Mg", "1b", 0, 0, 0.5], ["Nb", "2d", "1/3", "2/3", 0.8211], ["O", "3e", 0.5, 0, 0], ["O", "6i", 0.1718, 0.8282, 0.6745]], "relaxed_in": "r²SCAN", "starting_structure": "a measured one from the Crystallography Open Database"}, "values": {"band_gap_eV": 4.27, "gap_type": "indirect", "valence_top_at": "A", "conduction_bottom_at": "Γ", "least_direct_gap_eV": 4.49, "least_direct_gap_at": "near k = (0, 0, 0.1)", "band_gap_with_spin_orbit_eV": 4.25}, "ground_state": {"method": "r²SCAN", "program": "dft", "energy_above_hull_meV_per_atom": 0, "band_gap_eV": 3.3, "magnetic_order": "none"}, "notes_on_the_results": {"notes": ["The gap with spin–orbit coupling is HSE06's, less the 0.02 eV that the coupling takes from the gap in r²SCAN on this structure."]}, "run_times": {"this_property": ["HSE06 single point with band energies (15 atoms, 36 k-points, bands at 2 k-points): 43 s on 16 vCPUs (Intel Xeon).", "r²SCAN+SOC single point with band energies (15 atoms, 4×4×4 k-mesh, with a search for the band edges): 66 s on 16 vCPUs (AMD EPYC).", "Together these used 29 vCPU-minutes.", "Of these, the runs added for a study of the band edges with spin–orbit coupling used 18 vCPU-minutes."]}}